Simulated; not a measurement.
{"formula": "Ti2Ta2C3", "space_group": "C2/m", "property": "relaxed structure and formation energy", "method": {"name": "r²SCAN", "program": "dft", "known_error": "On alloys and other crystals with few anions or none in our tests, it missed measured formation enthalpies by 0.05 eV per atom and volumes by 1.5% on average. Its competing phases and elements may have used any of our builds. Put on one zero, their energies agreed within 0.13 meV per atom in nine of ten, but about one magnetic run in fifty ended in another state."}, "notes": ["A learned potential took the relaxation's first steps, and DFT finished it. No distortion of lower symmetry was looked for, except any that an order of spins or orbitals brings, so the crystal may be unstable against one.", "The values with spin–orbit coupling rest on a further run, with no atom moved. All the others leave it out.", "The hull is built from a list of measured and predicted phases of these elements, in the same method. Most of those were relaxed by a learned potential and then loosely by DFT, which in a few left the potential's cell as it was.", "In our tests the cohesive energies of 22 transition metals missed by 0.4 eV per atom on average, and a compound carries its elements' errors in proportion.", "The states at the Fermi level are averaged over about 0.1 eV.", "A label such as C1 counts that element's sites, in the structure's order.", "The formation energy is relative to ω-Ti (lower in r²SCAN than its usual form), bcc Ta and graphite.", "Our list of phases has no other structure of this formula, so none was compared."], "structure": {"cell": {"a": 10.37, "b": 3.117, "c": 5.326, "beta": 101.69}, "sites": [["Ti", "4i", 0.1375, 0, 0.3663], ["Ta", "4i", 0.377, 0, 0.1182], ["C", "2a", 0, 0, 0], ["C", "4i", 0.2496, 0, 0.7477]], "relaxed_in": "r²SCAN", "before_relaxation": {"source": "a calculated one from the Alexandria database", "space_group": "C2/m", "cell": {"a": 10.407, "b": 3.128, "c": 5.347, "beta": 101.56}, "sites": [["Ti", "4i", 0.1374, 0, 0.3667], ["Ta", "4i", 0.3766, 0, 0.1181], ["C", "2a", 0, 0, 0], ["C", "4i", 0.2496, 0, 0.7475]]}}, "values": {"formation_energy_eV_per_atom": -0.875, "energy_above_hull_meV_per_atom": 21, "cohesive_energy_eV_per_atom": 7.75, "band_gap_eV": 0.0, "states_at_fermi_level_per_eV_per_atom": 0.29, "unenhanced_sommerfeld_coefficient_mJ_per_K2_per_mol_of_atoms": 0.67, "density_g_per_cm3": 9.73, "volume_Å3_per_atom": 12.04, "magnetic_order": "none", "formation_energy_with_spin_orbit_eV_per_atom": -0.874, "band_gap_with_spin_orbit_eV": 0.0, "states_at_fermi_level_with_spin_orbit_per_eV_per_atom": 0.26, "dimensions_of_bonding": 3, "is_polar": false, "nearest_neighbours_Å": {"Ti–C": 2.11, "Ta–C": 2.14}, "neighbours": {"Ti": "4 C (2 at 2.11, 1 at 2.13 and 1 at 2.17 Å), 5 Ti (2 at 2.92, 2 at 3.12 and 1 at 3.44 Å) and 7 Ta at 2.99 to 3.19 Å", "Ta": "5 C (1 at 2.14, 2 at 2.19 and 2 at 2.25 Å), 7 Ti at 2.99 to 3.19 Å and 5 Ta (1 at 3.07, 2 at 3.10 and 2 at 3.12 Å)", "C1": "2 Ti at 2.17 Å and 4 Ta at 2.19 Å", "C2": "3 Ti (2 at 2.11 and 1 at 2.13 Å) and 3 Ta (1 at 2.14 and 2 at 2.25 Å)"}, "lowest_mixture_of_other_formulas": [{"formula": "TiTa2C2", "space_group": "R-3m", "share_of_atoms": 0.476, "formation_energy_eV_per_atom": -0.853, "structure_is_from": "our own calculations"}, {"formula": "Ti3Ta3C5", "space_group": "Cm", "share_of_atoms": 0.349, "formation_energy_eV_per_atom": -0.912, "structure_is_from": "our own calculations"}, {"formula": "Ti6C5", "space_group": "C2/m", "share_of_atoms": 0.175, "formation_energy_eV_per_atom": -0.984, "structure_is_from": "Alexandria"}], "energy_above_that_mixture_meV_per_atom": 21}, "notes_on_the_results": {"notes": ["Through its 4 C, Ti shares edges with 2 Ti and 3 Ta, and corners with 3 Ti (Ti–C–Ti 95 to 180°) and 7 Ta. Through its 5 C, Ta shares edges with 3 Ti and 5 Ta, and corners with 7 Ti and 2 Ta (Ta–C–Ta 180°).", "The relaxed crystal is itself among the listed phases, one from Alexandria.", "No lower state came from starting with parallel spins.", "It has no gap, as the valence and conduction bands overlap, by at least 0.67 eV.", "With spin–orbit coupling it has no gap, as the valence and conduction bands overlap by at least 0.62 eV. Without it there is none, as they overlap by at least 0.67 eV. The two overlaps come from different k-points, so a change in them needn't all be the coupling's."]}, "run_times": {"relaxation_and_ground_state": ["The learned potential PET-MAD, first guess at the structure, which DFT may not use (7 atoms): 13 s on 4 vCPUs (AMD EPYC).", "r²SCAN single point, 5 runs (7 atoms): from 8 s (120 k-points, spin-polarised) to 16 s (1,024 k-points) on 4 vCPUs (AMD EPYC), summing to 57 s.", "r²SCAN relaxation (7 atoms, 432 k-points, 6 steps): 9 s on 16 vCPUs (AMD EPYC).", "r²SCAN single point with band energies, 2 runs (7 atoms, 600 k-points): 12 s (bands at 809 k-points) and 18 s (bands at 2,494 k-points) on 16 vCPUs (AMD EPYC).", "r²SCAN single point with band energies, 2 runs (7 atoms, 600 k-points): 12 s (bands at 50 k-points) and 13 s (bands at 30 k-points) on 4 vCPUs (AMD EPYC).", "r²SCAN single point with density of states (7 atoms, 225 k-points, 1,800-point k-mesh for the density of states): 7 s on 16 vCPUs (AMD EPYC).", "r²SCAN+SOC single point with density of states (7 atoms, 225 k-points, 1,800-point k-mesh for the density of states): 18 s on 16 vCPUs (AMD EPYC).", "r²SCAN+SOC single point with band energies (7 atoms, 225 k-points, bands at 13 k-points): 8 s on 16 vCPUs (AMD EPYC).", "Together these used 26 vCPU-minutes."]}}